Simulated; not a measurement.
{"formula": "Sn2P2O7", "space_group": "C2/c", "property": "Mössbauer parameters", "of": {"nucleus": "119Sn"}, "method": {"name": "r²SCAN+rVV10", "program": "dft", "known_error": "In our tests its isomer shifts missed 27 measured ones by 0.12 mm/s on average, and its splittings were typically a quarter off, and too large for tin(II)."}, "notes": ["The parameters are for atoms at rest. Velocities are for the γ ray of 23.87 keV. The splitting has the sign of eQVzz, for the excited level's tabulated quadrupole moment Q of −132 mb (Stone, IAEA, INDC(NDS)-0833, 2021).", "The isomer shift is against CaSnO₃ or SnO₂, from the density at the nucleus by a straight line that is fitted to the measured shifts of 27 sites. How well it ranks similar crystals hasn't been tested.", "Spin–orbit coupling is left out, which can move the gradients at and beside Sn. In our tests it moved some heavy elements' by next to nothing, and Bi's in Bi₂Se₃ by over half.", "The remaining notes are on the crystal's structure and ground state.", "The gap in r²SCAN+rVV10 is typically 20 to 30% too narrow, by our tests."], "caution": "The crystal's structure or ground state is in some doubt; see the notes after the results.", "values": {"sites": {"Sn": {"isomer_shift_mm_per_s": 3.05, "quadrupole_splitting_mm_per_s": 1.81, "Vzz_1e21_V_per_m2": -21.7, "asymmetry": 0.18, "Vzz_axis": "at 56° to its shortest bond (to O)"}}}, "structure": {"cell": {"a": 6.868, "b": 8.157, "c": 11.715, "beta": 96.61}, "sites": [["Sn", "8f", 0.0372, 0.1916, 0.0529], ["P", "8f", 0.1877, 0.443, 0.7089], ["O", "4e", 0, 0.6503, 0.25], ["O", "8f", 0.1143, 0.3957, 0.1568], ["O", "8f", 0.1675, 0.0354, 0.1846], ["O", "8f", 0.238, 0.17, 0.3809]], "relaxed_in": "r²SCAN+rVV10", "starting_structure": "a calculated one from the Alexandria database"}, "ground_state": {"method": "r²SCAN+rVV10", "program": "dft", "energy_above_hull_meV_per_atom": 41, "magnetic_order": "none"}, "notes_on_the_results": {"notes": ["By Löwdin's projections, Sn's valence shell holds 1.64 s and 1.36 p electrons, of which the p orbital along the axis of Vzz holds 0.60 electrons, and the two across it 0.38 each on average. These counts move charge from anions to cations, so they compare only between sites with like neighbours, and to about 0.03 electron. In our tests such counts followed large changes of a gradient, but not always those of about 10%. In a few test crystals an s electron was worth about +3.6 mm/s of shift, and a p electron −0.4.", "The remaining notes are on the crystal's structure and ground state.", "The crystal lies 41 meV per atom above another structure of this formula, a measured one (COD 4000542) in space group P-1."]}, "run_times": {"this_property": ["r²SCAN+rVV10 single point with electric field gradients (22 atoms, 147 k-points): 10 s on 16 vCPUs (Intel Xeon).", "r²SCAN+rVV10 single point (22 atoms, 147 k-points): 30 s on 16 vCPUs (Intel Xeon).", "Together these used 11 vCPU-minutes."]}}